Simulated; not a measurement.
{"formula": "Re3N", "space_group": "P-6m2", "property": "electric field gradients and quadrupole couplings", "method": {"name": "r²SCAN", "program": "dft", "known_error": "In our tests on 74 crystals, 83 quadrupole couplings of various elements lay typically 10% from the measured ones, and within 25% four times in five, though small ones can be far off."}, "notes": ["The gradients are for atoms at rest. Vzz is the tensor's principal value of largest size. A coupling is the size of eQVzz/h, for the isotope's tabulated quadrupole moment Q (Stone, IAEA, INDC(NDS)-0833, 2021). A site's number counts its element's sites in the structure's order. The gradients are calculated with harder PAW data than usual, which can change the gradients at elements other than Re by about a tenth.", "Spin–orbit coupling is left out, which can move the gradients at and beside Re. In our tests it moved some heavy elements' by next to nothing, and Bi's in Bi₂Se₃ by over half."], "caution": "Some of these results are doubtful; see the notes after them.", "values": {"sites": {"Re1": {"Vzz_1e21_V_per_m2": -12.4, "asymmetry": 0.0, "Vzz_axis": "along c", "isotope": "187Re", "quadrupole_coupling_size_MHz": 584, "highest_NQR_line_MHz": 175}, "Re2": {"Vzz_1e21_V_per_m2": -5.84, "asymmetry": 0.0, "Vzz_axis": "along c", "isotope": "187Re", "quadrupole_coupling_size_MHz": 274, "highest_NQR_line_MHz": 82.1}, "N": {"Vzz_1e21_V_per_m2": 1.32, "asymmetry": 0.0, "isotope": "14N", "quadrupole_coupling_size_MHz": 0.652, "highest_NQR_line_MHz": 0.489}}}, "structure": {"cell": {"a": 2.813, "c": 7.131}, "sites": [["Re", "1a", 0, 0, 0], ["Re", "2h", "1/3", "2/3", 0.3014], ["N", "1b", 0, 0, 0.5]], "relaxed_in": "r²SCAN", "starting_structure": "a calculated one from the Materials Project"}, "ground_state": {"method": "r²SCAN", "program": "dft", "energy_above_hull_meV_per_atom": 0, "magnetic_order": "none"}, "notes_on_the_results": {"notes": ["By Löwdin's projections, Re1's d orbitals hold 5.93 electrons, and dxy + dx²−y² − (dxz + dyz)/2 − dz² is +0.04, with z along the axis of Vzz; Re2's d orbitals hold 5.81 electrons, and dxy + dx²−y² − (dxz + dyz)/2 − dz² is +0.08, with z along the axis of Vzz. These counts move charge from anions to cations, so they compare only between sites with like neighbours, and to about 0.03 electron. A positive imbalance makes Vzz more positive, but uneven p orbitals, which aren't counted, often outweigh it.", "At N, a coarser mesh of k-points may change the gradient by up to a quarter, or by 0.04 × 10²¹ V/m² where it is small."]}, "run_times": {"this_property": ["r²SCAN single point with electric field gradients (4 atoms, 25,600 k-points, 800 eV cutoff): 52 s on 16 vCPUs (AMD EPYC).", "r²SCAN single point with electric field gradients (4 atoms, 10,092 k-points, 800 eV cutoff): 74 s on 4 vCPUs (AMD EPYC).", "r²SCAN single point (4 atoms, 5,760 k-points): 13 s on 4 vCPUs (AMD EPYC).", "Together these used 20 vCPU-minutes."]}}